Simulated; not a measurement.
{"step": "Ti(N(CH3)2)3(Cp)* → Ti(N(CH3)2)2(Cp)* + N(CH3)2*", "abbreviations": {"Cp": "cyclopentadienyl, C5H5"}, "face": "C49-TiSi₂(021)", "about": "Part of a network of reactions for the thermal atomic layer deposition of TiSi2 on itself. The slab was cut from the crystal at rev-vdW-DF2's lattice (a = 3.537, b = 13.585, c = 3.572 Å), and is 8.6 Å thick, with its lowest 56% of atoms held and Si outermost. In rev-vdW-DF2 it had the lowest surface energy, by only 0.1%, of 34 endings of 9 low-index faces that aren't polar, each in its smallest cell, at chemical potentials midway between those of the film's equilibria with its two neighbouring solids. In rev-vdW-DF2's tests of this slab with Cl, CO and an adatom, a finer k-mesh than the energies' moved an energy of adsorption by up to 0.010 eV (0.7%), a wider cell (where the site was the same) by 0.01 eV (0.8%), and more held layers by 0.04 eV (3.3%), where the percentages are of those energies' mean size. By rev-vdW-DF2's static energies this ending would take up more Si even at the film's Si-poor limit, so a lone fragment here binds to a face that would probably be partly covered. The solid TiSi2 of a cycle's reactions is the usual form, against which this one's static energy is -0.015 eV an atom in rev-vdW-DF2. The film is taken to be this form of the crystal, though it may grow in another, or be amorphous.", "method": "Plane-wave PAW DFT in our DFT code. rev-vdW-DF2 made the structures and vibrations, from starts that learned potentials proposed, and r²SCAN+rVV10, optB88-vdW and RPBE are single points on those structures. optB88-vdW is close kin to rev-vdW-DF2, so their agreement shows little, and RPBE has no dispersion, so it binds large fragments too weakly. A star marks what is adsorbed. Each fragment is alone in its cell on a clean face, where a film that grows is crowded and rough. Energies are electronic, with no zero-point energy unless they say so. The slab is Ti42Si84, with its lowest 70 atoms held, in a cell of 1.90 nm² by 30 Å, with a dipole correction. Its k-mesh is 2×2 shifted for structures and 2×2 shifted for energies, which are extrapolated from a Gaussian smearing of 0.2 eV. Each energy had a search for lower electronic states. rev-vdW-DF2's also tested for a magnet, and the other methods have spin only where it found one. Wavenumbers are with the slab held still, so by the reduced mass the stretch of a bond to one of its atoms is too low, by up to about half where that atom is much the lighter. Reactants and products are each at their lowest found, and apart, from runs that aren't among those timed here. For a metal complex that any cycle doses, a whole silane, H2, O2, O3 and N2O, that is only among the forms in which it lands from the gas. Free molecules and solids were relaxed in rev-vdW-DF2 too, in cells and meshes of their own, and each method has one cutoff for them and the slab. Atoms count as bonded within 1.22 times the sum of their covalent radii plus 0.1 Å, and hollows of different stacking aren't told apart.", "search": "The learned potential PET-MAD began 18 scans and 40 guesses with the bonds half made, and refined the lowest, which it also tried at 24 other places. Another learned potential climbed from 32 copies of the lowest tops. DFT tried 1 of the lowest paths, and a lower one may exist. Moves between sites and conformers are taken to be faster than the step. One calculator jumped between all these structures, which is the likely cause of any warning on its trajectory's energy.", "known_errors": ["Against 15 barriers of small molecules on Ru, Rh, Ir and NiAl, derived from measurements (three are those of functionals that match molecular beams, one of them RPBE), the mean absolute error was 0.41 eV (46% of the mean size) in rev-vdW-DF2, 0.50 (55%) in r²SCAN+rVV10, 0.35 (39%) in optB88-vdW and 0.16 (18%) in RPBE. On average rev-vdW-DF2 put the 7 from the gas 0.56 eV (77%) too low, the 5 splittings on the surface 0.29 eV (31%) too low and the 3 recombinations 0.28 eV (22%) too high. In rev-vdW-DF2, 29 differences between them of over 0.2 eV (0.87 on average) were 58% off, and 86% had the right sign. So rev-vdW-DF2 missed our pass mark (0.2 eV and 25%, with differences under 50% off and 85% right in sign). RPBE met it. Trends between faces are barely tested. No measured case had a halogen, a precursor or a large ligand, or was on Mo or a silicide.", "In all 26 whole reactions that were checked against tabulated enthalpies (of metal halides, carbonyls and RuO₄), all four methods put the way from the gaseous precursor to the film too far uphill, by a mean 1.6 to 1.9 eV a molecule (47% to 57% of the mean size). Their spread doesn't show this error, and how it's shared among the steps is unknown.", "A random 162 steps were searched again on PET-MAD alone, about three times as hard and from another seed. In rev-vdW-DF2 its top was over 0.1 eV lower (about 14% of a typical barrier) in 24, and that much higher in 11. Only 10 of the lower ones were converged saddles that lead to the products, and those were at most 0.5 eV lower.", "As a test of the program alone, VASP made r²SCAN+rVV10 single points on the same structures for 1099 steps of smaller fragments without spin. Its barriers differed from our DFT code's by a mean 0.004 eV (0.6% of their mean size), and by at most 0.03."], "outcome": "The top is a saddle that was converged on DFT's forces, with a negative curvature along its mode. DFT relaxations from its two sides gave the structures before and after it. Those could stop at 0.05 eV/Å, so either may be a shelf and no true minimum.", "top_above_the_reactants_eV": {"rev-vdW-DF2": 0.61, "r²SCAN+rVV10": 0.61, "optB88-vdW": 0.69, "RPBE": 1.34, "range": "0.73 eV, 90% of their mean size (0.08 eV without RPBE)"}, "top_above_the_free_molecule_eV": {"rev-vdW-DF2": -0.62, "r²SCAN+rVV10": -0.79, "optB88-vdW": -0.65, "RPBE": 1.8, "range": "2.59 eV, 268% of their mean size (0.17 eV without RPBE)", "signs": "differ, but only by RPBE's"}, "reaction_energy_eV": {"rev-vdW-DF2": -1.57, "r²SCAN+rVV10": -1.71, "optB88-vdW": -1.37, "RPBE": -0.58, "range": "1.13 eV, 86% of their mean size (0.34 eV without RPBE)", "signs": "agree"}, "rates": {"about": "By transition-state theory, at kT/h over the highest in free energy of the top and the two sides, with no tunnelling, diffusion or count of equivalent paths. Where two fragments meet, a constant is per site, and is to be multiplied by both coverages. The adsorbate's atoms vibrate harmonically on a rigid slab, with imaginary modes and those under 50 cm⁻¹ raised to that, which understates the entropy of what is loosely bound.", "°C": [200, 300, 400], "forward": {"rev-vdW-DF2_zero_point_change_to_the_top_eV": 0.05, "rev-vdW-DF2_prefactor_over_the_top_at_300_°C_per_s": "6.1e+10", "log10_rate_constant_per_s": {"rev-vdW-DF2": [3.8, 5.0, 5.8], "r²SCAN+rVV10": [3.8, 5.0, 5.8], "optB88-vdW": [2.9, 4.2, 5.2], "RPBE": [-4.0, -1.5, 0.3], "range": [7.8, 6.5, 5.5], "range_without_RPBE": [0.9, 0.8, 0.6]}}, "backward": {"rev-vdW-DF2_zero_point_change_to_the_top_eV": 0.01, "rev-vdW-DF2_prefactor_over_the_top_at_300_°C_per_s": "1.7e+12", "log10_rate_constant_per_s": {"rev-vdW-DF2": [-11.0, -7.0, -4.1], "r²SCAN+rVV10": [-12.5, -8.2, -5.2], "optB88-vdW": [-9.8, -5.9, -3.3], "RPBE": [-8.3, -4.8, -2.3], "range": [4.2, 3.4, 2.9], "range_without_RPBE": [2.7, 2.3, 1.9]}}, "from_the_gas": {"about": "Of an ideal gas that is trapped at every collision, and then either leaves or takes this step, on 15 sites a nm².", "collisions_per_site_and_s_at_10_Pa": [5200.0, 4700.0, 4300.0], "log10_chance_per_collision": {"rev-vdW-DF2": [-4.9, -5.8, -6.4], "r²SCAN+rVV10": [-3.1, -4.3, -5.1], "optB88-vdW": [-4.5, -5.5, -6.1], "RPBE": [-30.7, -27.1, -24.5], "range": [27.6, 22.8, 19.4], "range_without_RPBE": [1.8, 1.5, 1.3]}}}, "in_rev-vdW-DF2": {"apart": {"Ti(N(CH3)2)3(Cp)*": "N to 1 Si", "Ti(N(CH3)2)2(Cp)*": "Ti to 4 Si and 1 Ti; N to 1 Si (×2)", "N(CH3)2*": "N to 1 Si and 1 Ti"}, "along_the_path": {"before": {"eV_against_the_top_on_the_structures_mesh": -0.07, "parting_Ti1–N6_Å": 2.43, "bonded": "Ti to 1 Si; N to 1 Si (×2)"}, "top": {"eV_against_the_top_on_the_structures_mesh": 0.0, "parting_Ti1–N6_Å": 3.08, "bonded": "Ti to 1 Si; N to 1 Si (×2)"}, "after": {"eV_against_the_top_on_the_structures_mesh": -0.19, "parting_Ti1–N6_Å": 4.31, "bonded": "Ti to 1 Si; N to 1 Si (×2)"}}, "at_the_top": {"bonds_to_the_slab_Å": {"Ti1–Si(s)": [2.83], "N6–Si(s)": [1.84], "N24–Si(s)": [1.89]}, "own_bonds_Å": {"C2–N6": 1.48, "N6–C7": 1.46, "Ti1–N15": 1.96, "C11–N15": 1.46, "N15–C16": 1.45, "Ti1–N24": 2.34, "C20–N24": 1.49, "N24–C25": 1.47, "Ti1–C29": 2.4, "Ti1–C31": 2.49, "C29–C31": 1.41, "Ti1–C33": 2.46, "C31–C33": 1.41, "Ti1–C35": 2.38, "C33–C35": 1.41, "Ti1–C37": 2.34, "C29–C37": 1.42, "C35–C37": 1.42}, "bader_charge_e": -0.68, "bader_charges_e": {"Ti1": 1.67, "C2": 0.3, "N6": -1.34, "C7": 0.31, "C11": 0.34, "N15": -1.06, "C16": 0.32, "C20": 0.28, "N24": -1.35, "C25": 0.23, "C29": -0.15, "C31": -0.12, "C33": -0.13, "C35": -0.12, "C37": -0.16}, "work_function_eV": {"clean": 4.95, "with_it": 3.73}, "largest_move_of_a_slab_atom_Å": 0.34, "wavenumbers_cm-1": "45i 53 66 67 74 86 97 135 152 154 185 191 199 226 228 240 253 254 267 275 280 283 293 307 344 363 365 379 383 415 425 432 488 501 511 552 585 591 777 811 818 830 834 885 889 894 913 939 991 1016 1020 1021 1026 1048 1060 1065 1068 1071 1085 1097 1099 1113 1118 1133 1137 1173 1205 1210 1255 1340 1371 1371 1376 1378 1397 1403 1404 1411 1420 1423 1427 1431 1432 1436 1439 1443 1445 1452 1457 1464 1511 2748 2809 2863 2874 2883 2888 2898 2909 2914 2926 2945 2948 2981 3005 3022 3036 3061 3063 3124 3129 3141 3161 3184", "structure_Å": "Ti1 0.00 0.00 2.33; C2 0.81 4.00 2.71; H3 1.84 4.03 2.34; H4 0.40 5.03 2.62; H5 0.81 3.72 3.77; N6 -0.02 3.05 1.94; C7 -1.40 3.26 2.38; H8 -1.73 4.31 2.21; H9 -1.47 3.08 3.46; H10 -2.10 2.60 1.84; C11 1.80 0.17 4.86; H12 1.21 -0.67 5.23; H13 2.87 -0.14 4.90; H14 1.70 1.01 5.57; N15 1.45 0.58 3.51; C16 2.49 1.50 3.07; H17 3.47 0.99 2.99; H18 2.25 1.93 2.10; H19 2.62 2.32 3.80; C20 2.67 -1.74 2.26; H21 3.30 -2.57 1.90; H22 2.44 -1.91 3.33; H23 3.24 -0.81 2.15; N24 1.40 -1.68 1.48; C25 0.86 -3.05 1.52; H26 0.64 -3.39 2.55; H27 1.60 -3.77 1.11; H28 -0.12 -3.10 0.99; C29 -1.59 -1.73 2.80; H30 -1.61 -2.65 2.23; C31 -2.40 -0.61 2.55; H32 -3.15 -0.51 1.77; C33 -2.11 0.36 3.53; H34 -2.58 1.33 3.62; C35 -1.14 -0.17 4.41; H36 -0.73 0.35 5.28; C37 -0.80 -1.47 3.96; H38 -0.10 -2.16 4.42; Si(s) -1.18 0.43 -0.21; Si(s) 0.35 3.21 0.14; Si(s) 1.75 -1.28 -0.33"}}, "notes": ["Ti(N(CH3)2)3(Cp)* is taken as it lands from the gas, with no full bond from its Ti to the slab. A form with one may be much lower, and may be the one in which it lands on another face.", "Whatever has over nine atoms other than H is in a wider cell than the rest. Each energy is taken against its own cell's clean slab.", "In RPBE the reactant lies above the free molecule at this structure, so that method's rates here mean little."], "run_times": ["a search for a fragment's poses with the learned potential PET-MAD (164 atoms): 1,575 s on 16 vCPUs (AMD EPYC).", "a search for a step's saddles with the learned potential PET-MAD (164 atoms): 3,219 s on 16 vCPUs (Intel Xeon).", "rev-vdW-DF2 search for a saddle and its ends in our DFT code, with the learned potential PET-MAD choosing the steps, 2 runs (164 atoms): 1,333 to 2,342 s each on 16 vCPUs (AMD EPYC, Intel Xeon).", "rev-vdW-DF2 relaxation of a slab in our DFT code (126 atoms): 64 s on 16 vCPUs (AMD EPYC).", "rev-vdW-DF2 single point on a slab in our DFT code, with a search for lower electronic states, 3 runs (126 to 164 atoms): 69 to 683 s each on 16 vCPUs (AMD EPYC, Intel Xeon).", "r²SCAN+rVV10 single point on a slab in our DFT code, with a search for lower electronic states, 2 runs (126 to 164 atoms): 154 to 186 s each on 16 vCPUs (AMD EPYC).", "optB88-vdW single point on a slab in our DFT code, with a search for lower electronic states, 2 runs (126 to 164 atoms): 61 to 150 s each on 16 vCPUs (AMD EPYC, Intel Xeon).", "RPBE single point on a slab in our DFT code, with a search for lower electronic states, 2 runs (126 to 164 atoms): 44 to 65 s each on 16 vCPUs (AMD EPYC, Intel Xeon).", "searches for saddles and their ends with a learned potential, and not DFT (164 atoms): 22 s on one shared H100.", "rev-vdW-DF2 force constants of an adsorbate by finite differences in our DFT code, 7 runs (164 atoms): 1,590 to 7,922 s each on 16 vCPUs (AMD EPYC, Intel Xeon)."]}